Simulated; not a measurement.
{"formula": "TlInCl4", "space_group": "I4_1/amd", "property": "band gap", "method": {"name": "HSE06, without phonons or spin–orbit coupling, but for the values that name the coupling", "program": "dft", "known_error": "In our tests on ten halides of Tl or Pb, HSE06 without spin–orbit coupling missed the measured gap by 0.3 eV on average, either way."}, "notes": ["HSE06's band edges were sought on its k-mesh, at points where the ground state's bands lie at or near their edges, and where its own levels pointed to a narrower gap. So a place that symmetry doesn't fix is usually taken from those bands, and is only rough.", "The change that spin–orbit coupling makes to the gap is from HSE06 made self-consistent with it.", "In our tests on five halides of Tl or Pb, HSE06's gap with the coupling was 0.4 to 1.0 eV narrower than the measured one.", "Coordinates of k are in the reciprocal axes of the conventional cell."], "caution": "The crystal's structure or ground state is in some doubt; see the notes after the results.", "values": {"band_gap_eV": 4.51, "gap_type": "indirect", "valence_top_at": "near k = (0.33, 0.33, 0)", "conduction_bottom_at": "zone-boundary point k = (0.5, 0.5, 0)", "least_direct_gap_eV": 4.55, "least_direct_gap_at": "near k = (0.43, 0.43, 0)", "band_gap_with_spin_orbit_eV": 4.35, "least_direct_gap_with_spin_orbit_eV": 4.46}, "structure": {"origin_choice": 2, "cell": {"a": 9.977, "c": 8.402}, "sites": [["Tl", "4a", 0, 0.75, 0.125], ["In", "4b", 0, 0.25, 0.375], ["Cl", "16h", 0, 0.0622, 0.2017]], "relaxed_in": "r²SCAN+rVV10", "starting_structure": "a calculated one from the Alexandria database"}, "ground_state": {"method": "r²SCAN+rVV10", "program": "dft", "energy_above_hull_meV_per_atom": 88, "band_gap_eV": 3.87, "band_gap_with_spin_orbit_eV": 3.73, "magnetic_order": "none"}, "notes_on_the_results": {"notes": ["At their nearest, the two edges' k-points lie 0.15 Å⁻¹ apart.", "The remaining notes are on the crystal's structure and ground state.", "Another structure of this formula, one built by analogy with a form of TlGaCl₄, in space group Pnma, lies 23 meV per atom below the crystal."]}, "run_times": {"this_property": ["HSE06 single point with band energies, 2 runs (12 atoms): 11 s (2×2×2 k-mesh, bands at 4 k-points) and 26 s (3×3×3 k-mesh, bands at 5 k-points) on 16 vCPUs (Intel Xeon).", "HSE06+SOC single point with band energies (12 atoms, 2×2×2 k-mesh, bands at 4 k-points): 76 s on 16 vCPUs (Intel Xeon).", "Together these used 30 vCPU-minutes."]}}